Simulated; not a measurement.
{"formula": "CaCu3Rh4O12", "space_group": "Im-3", "property": "Raman spectrum", "method": {"name": "harmonic modes at Γ, from force constants by displacements in r²SCAN", "program": "The DFT code, with our own scripts for the modes and their symmetries", "known_error": "In our tests on 8 metals, half of 23 measured Raman lines were met within 2.1%, but three were 13 to 15% off; none of those crystals had an imaginary mode at Γ."}, "notes": ["Only a few kinds of bond are examined in naming a mode's motion, so it may also stretch others.", "The lines' areas aren't calculated.", "Scattering by magnons is left out.", "A negative frequency is an imaginary one.", "The k-points can move a metal's low modes far: in our tests a denser mesh raised one by half in one metal, and made a large imaginary one real in another.", "The remaining notes are on the crystal's structure and ground state.", "The measured crystal that matches it was made under high pressure, and may be only metastable at normal pressure.", "r²SCAN binds monovalent Cu in oxides too weakly against divalent Cu and the metal, by about 0.1 eV for each Cu atom in our test against measurement. So it makes Cu₂O unstable against CuO and Cu, though the real one is stable.", "Without a U, r²SCAN can turn an insulating oxide or halide with moments into a metal.", "r²SCAN can give a metal moments that are too large, or that the real one lacks, and can choose the wrong order."], "caution": "Some of these results are doubtful; see the notes after them.", "structure": {"cell": {"a": 7.387}, "sites": [["Ca", "2a", 0, 0, 0], ["Cu", "6b", 0, 0.5, 0.5], ["Rh", "8c", 0.25, 0.25, 0.25], ["O", "24g", 0, 0.1672, 0.3108]], "relaxed_in": "r²SCAN", "starting_structure": "a measured one from the Crystallography Open Database"}, "values": {"lines_allowed_by_symmetry": 8, "strongest_line_cm-1": null, "strongest_line_percent_of_area": null, "strongest_line_efficiency_1e-9_per_cm_per_sr": null, "total_efficiency_1e-9_per_cm_per_sr": null, "lines": [{"frequency_cm-1": -103, "symmetry": "Tg", "kinetic_energy_and_motion": "O 100%"}, {"frequency_cm-1": 272, "symmetry": "Eg", "kinetic_energy_and_motion": "O 100%"}, {"frequency_cm-1": 368, "symmetry": "Ag", "kinetic_energy_and_motion": "O 100%"}, {"frequency_cm-1": 504, "symmetry": "Ag", "kinetic_energy_and_motion": "O 100%; stretches Cu–O"}, {"frequency_cm-1": 512, "symmetry": "Tg", "kinetic_energy_and_motion": "O 100%; stretches Cu–O"}, {"frequency_cm-1": 565, "symmetry": "Eg", "kinetic_energy_and_motion": "O 100%; stretches Cu–O"}, {"frequency_cm-1": 605, "symmetry": "Tg", "kinetic_energy_and_motion": "O 100%"}, {"frequency_cm-1": 618, "symmetry": "Tg", "kinetic_energy_and_motion": "O 100%"}], "optical_modes_by_where_symmetry_allows_them": {"Raman": "2Ag + 2Eg + 4Tg", "infrared": "11Tu", "neither Raman nor infrared": "2Au + 2Eu"}}, "ground_state": {"method": "r²SCAN", "program": "dft", "energy_above_hull_meV_per_atom": 9, "magnetic_order": "ferromagnetic"}, "notes_on_the_results": {"notes": ["In frozen waves, with the same functional and other k-points, the mode nearest to the one at 103i cm⁻¹ lies at 87i, so that frequency is doubtful.", "In r²SCAN the crystal has no gap, so any laser would be in resonance.", "An imaginary frequency means that in r²SCAN the crystal would distort along that vibration. Moving the atoms along the vibration at 103i cm⁻¹ would lower the space group to R-3 or C2/m, or further, depending on how its components are combined.", "Its harmonic spectrum, by frozen waves, has a mode of 87i cm⁻¹ at Γ, so the crystal may distort at 0 K, and all of this is for the undistorted structure. r²SCAN can invent an imaginary mode in a magnetic metal: in our test it gave a stable ferromagnet (hcp Co) a large one, in two programs.", "The remaining notes are on the crystal's structure and ground state.", "The Rh ions lie on a symmetry axis and, by a rough count from the net moment, may have their d level partly filled. Uniform strains that split it led to no clearly lower state, but no run started from a Jahn–Teller distortion that alternates from ion to ion. So r²SCAN could have missed a gap that needs such a distortion, or an order of the orbitals or charges."]}, "run_times": {"this_property": ["r²SCAN finite-difference Γ-point phonons with their ground state (20 atoms, 8×8×8 k-mesh, spin-polarised): 16 min on 16 vCPUs (AMD EPYC)."]}}